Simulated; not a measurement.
{"material": "amorphous SiO₂/largely crystalline HfO₂ with an oxide layer of 50% Pr and 50% Zr", "family": "dipole layers between amorphous silica and largely crystalline hafnia", "design": {"dopant": "Zr", "codopant": "Pr", "share": 50}, "added_cations_1e14_per_cm2": {"Pr": 3.63, "Zr": 3.63}, "method": "Learned potentials made this structure. NEP89 quenched the two films, and PET-MAD relaxed them, and then, with every mass set to 25 u, melted the middle of the stack at 5000 K, held it at 3200 K for 4.5 ps, cooled it to 1400 K in 9 ps and then to 100 K, and relaxed it. r²SCAN in our DFT code at 500 eV (PAW, Γ point, dipole correction) then relaxed it for up to 12 steps, towards 0.12 eV/Å. Atoms tagged 0 stayed where the potentials put them, and those tagged 2 moved as one body. The undoped stacks' and crystalline oxides' values were calculated beforehand in our DFT code, with the same PAW files. A threshold shift is the vacuum step of a blank, which is the same stack with a layer of HfO₂, less this stack's. The learned potential is poor for open 4f shells, so it melted La in place of Pr, and only the DFT relaxation tells the two apart. There Pr is trivalent, with its 4f electrons held in the core, so their levels are left out of the gap.", "check_against_measurements": "This method missed its check: for six elements, differences between mean shifts were 0.32 V off, where 0.25 was allowed and predicting no change gives 0.44. That supports a large change's direction, and not its size. The other quantities are unchecked. No measured shift was compared for Pr. No measured shift was compared for Zr.", "limits": "There is no silicon channel, gate metal or fixed charge, and the layer was put at the interface by hand. The potentials have no explicit long-range electrostatics. PET-MAD's energies favour large dipoles more than r²SCAN's do, so it probably exaggerates differences between layers. The slab's free faces can set its gap. The melt's height is fixed by an assumed volume for each oxide, which the added thickness mostly repeats.", "note": "This is one small glass. Its step scatters from glass to glass by 0.6 to 1.2 V, depending on the layer, so only the mean of many is a prediction. A state's shares are as our DFT code divides it among the atoms, and another division would give other shares.", "caution": "Some of these results are doubtful; see the notes after them.", "zero_of_the_shifts": "The blank only adds HfO₂ to HfO₂, which should shift nothing, yet its vacuum step lies 0.26 ± 0.05 V from that of the stack with no layer, for an unknown cause. So the zero of these shifts is unsure by about that much, and those from the blank were mostly more negative than the measured ones.", "threshold_shift_of_all_cells_V": {"mean": -0.477, "standard_error": 0.066, "cells": 127, "mean_from_the_stack_with_no_layer": -0.214}, "r2SCAN": {"vacuum_step_hafnia_less_silica_eV": 0.863, "slab_gap_eV": 3.104, "highest_filled_state_shares": {"O": 0.95, "Si": 0.0, "Hf": 0.05, "Zr": 0.0, "Pr": 0.0}, "lowest_empty_state_shares": {"O": 0.64, "Si": 0.31, "Hf": 0.0, "Zr": 0.02, "Pr": 0.03}, "threshold_shift_V": -2.653, "largest_force_left_eV_per_angstrom": 0.104, "dopants": {"Pr": {"effective_coordination_number": 4.78, "oxygen_bond_angstrom": 2.401, "share_of_its_oxygens_on_Si": 0.53, "share_of_its_oxygens_on_Hf": 0.47}, "Zr": {"effective_coordination_number": 5.27, "oxygen_bond_angstrom": 2.075, "share_of_its_oxygens_on_Si": 0.42, "share_of_its_oxygens_on_Hf": 0.53}}, "Si_O_Si_bridges": 42, "oxygens_on_one_Si": 12, "O_O_bonds": 0}, "structure_from_the_learned_potentials": {"cell_angstrom": [10.5, 10.5, 29.0], "elements": "O O Si O Si O Si O O O O Si O Si O O Si O O O O O O Si O O O O Si O O O Si Si Si O O Si O O Si O Si O O Si Si O O Si O Si Si O Si Si O O O O O O O O O O O Si O O Si Si Hf O O Hf O Hf Hf O O O O O O Hf O Hf O O O O O Hf Hf O Hf Hf O O Hf Hf O O Hf Hf Hf O O Hf O Hf O O O O O O Hf Hf O O O Hf O Hf O O O O O O O O O O O O Hf O O O Hf Hf Zr O Pr O O O O Zr Pr O Zr O Pr Zr O O O O O Pr O O", "tags": "1110001100010010101011111100111101111010010011000101000010111001101101012222221122122222112122221221112112112121112222121212112111211111211211211111111111111111111111", "positions_angstrom": [[9.032, 4.118, 10.605], [3.015, 4.613, 9.892], [2.537, 3.465, 10.885], [10.055, 2.446, 8.856], [4.059, 4.326, 5.906], [10.076, 6.903, 7.697], [2.646, 3.336, 13.802], [4.403, 4.965, 16.499], [9.13, 8.247, 5.819], [6.52, 6.773, 7.66], [8.006, 0.011, 5.751], [5.882, 6.264, 10.841], [5.602, 4.932, 5.84], [1.937, 6.441, 5.598], [3.646, 6.952, 9.043], [5.473, 0.71, 6.488], [5.056, 7.645, 13.374], [7.048, 4.171, 7.892], [3.098, 10.419, 18.49], [9.766, 10.467, 7.604], [8.728, 0.432, 10.005], [5.891, 7.721, 10.046], [2.248, 4.749, 14.482], [3.924, 1.406, 9.204], [5.437, 5.09, 9.653], [0.77, 7.908, 9.626], [3.003, 5.303, 5.06], [2.064, 6.485, 7.223], [9.268, 0.401, 11.617], [7.262, 5.774, 11.467], [4.329, 10.434, 9.707], [6.624, 7.732, 13.738], [3.913, 1.186, 6.332], [9.672, 8.016, 10.318], [6.266, 3.542, 9.259], [7.796, 0.92, 12.291], [3.226, 3.685, 12.306], [9.46, 9.825, 6.114], [9.728, 6.634, 11.139], [7.665, 1.368, 7.945], [1.809, 9.397, 5.855], [8.327, 7.937, 9.377], [6.841, 5.403, 6.837], [6.835, 9.361, 7.864], [6.816, 3.23, 13.432], [10.176, 2.992, 10.403], [6.793, 7.977, 8.719], [0.389, 10.054, 5.33], [3.007, 0.001, 5.622], [6.693, 2.171, 12.214], [3.948, 2.685, 5.613], [3.77, 5.393, 8.77], [1.074, 7.456, 8.058], [0.328, 6.162, 5.293], [9.141, 1.09, 8.62], [9.542, 6.713, 6.171], [10.225, 1.732, 11.383], [3.537, 4.511, 7.386], [5.075, 2.541, 8.846], [6.757, 2.947, 10.685], [0.98, 3.806, 10.827], [3.166, 1.264, 7.778], [1.465, 8.93, 7.418], [9.969, 0.254, 13.24], [4.814, 6.615, 11.992], [2.218, 7.992, 5.093], [1.262, 2.494, 13.543], [8.873, 5.368, 11.608], [8.254, 5.712, 6.057], [9.688, 9.235, 11.375], [6.946, 0.243, 6.994], [0.877, 0.89, 13.803], [9.798, 8.644, 23.503], [2.794, 2.146, 21.934], [8.043, 4.55, 23.93], [8.046, 0.736, 22.415], [9.792, 2.149, 21.931], [4.545, 0.736, 22.418], [4.638, 5.076, 18.529], [1.701, 2.432, 17.79], [2.794, 7.394, 21.918], [1.046, 9.788, 23.935], [8.128, 8.693, 19.37], [8.049, 9.793, 23.936], [9.796, 4.867, 22.115], [6.296, 8.645, 23.507], [6.294, 10.121, 22.126], [1.047, 5.982, 22.398], [5.933, 3.469, 18.464], [6.453, 6.166, 18.238], [4.542, 9.792, 23.94], [9.356, 6.413, 18.089], [9.801, 7.395, 21.915], [2.796, 3.4, 23.516], [6.295, 3.403, 23.511], [8.043, 2.107, 23.887], [2.582, 1.799, 19.647], [9.794, 3.401, 23.513], [9.797, 10.121, 22.119], [4.89, 8.629, 19.12], [4.906, 9.779, 17.316], [8.049, 4.788, 18.387], [4.547, 2.105, 23.891], [2.933, 6.339, 18.302], [6.376, 7.439, 19.787], [1.046, 0.735, 22.413], [9.808, 2.271, 19.844], [9.171, 6.493, 15.388], [1.046, 7.346, 23.874], [9.761, 7.396, 19.808], [1.046, 4.544, 23.931], [1.382, 4.657, 18.781], [7.817, 0.983, 16.031], [4.521, 1.304, 20.308], [6.296, 4.868, 22.11], [8.048, 7.352, 23.869], [6.291, 2.147, 21.931], [2.797, 4.865, 22.117], [2.764, 8.44, 18.812], [8.046, 5.985, 22.396], [0.796, 6.057, 20.172], [4.547, 4.549, 23.932], [8.104, 6.176, 20.28], [2.795, 8.643, 23.506], [0.956, 0.792, 20.301], [8.047, 10.232, 17.986], [1.041, 2.102, 23.888], [4.86, 6.11, 20.284], [1.206, 7.252, 15.189], [3.259, 3.802, 19.208], [6.298, 7.398, 21.917], [9.3, 9.198, 16.587], [0.725, 8.285, 18.54], [6.174, 0.786, 18.144], [2.188, 0.135, 13.159], [3.401, 8.36, 16.897], [4.549, 7.351, 23.869], [8.026, 3.389, 19.884], [6.363, 2.032, 19.844], [2.796, 10.119, 22.122], [9.251, 5.084, 13.134], [7.518, 4.238, 16.491], [4.546, 5.984, 22.396], [10.37, 7.536, 16.685], [0.104, 2.121, 16.716], [9.583, 1.09, 18.138], [6.038, 2.486, 16.174], [8.005, 0.846, 20.195], [5.284, 1.357, 12.349], [6.69, 9.061, 16.89], [4.226, 6.971, 14.531], [2.981, 6.358, 16.064], [7.995, 9.731, 14.731], [3.734, 2.396, 14.538], [0.206, 5.217, 14.78], [9.932, 3.761, 18.268], [7.25, 5.43, 14.584], [4.098, 0.504, 13.674], [4.445, 9.043, 12.769], [4.948, 0.165, 15.438], [0.756, 0.743, 15.4], [10.049, 3.558, 15.447], [2.89, 2.006, 10.299], [3.408, 8.685, 10.613], [1.015, 3.285, 20.208], [1.09, 5.445, 16.809]]}, "structure_after_r2SCAN": {"cell_angstrom": [10.5, 10.5, 29.0], "elements": "O O Si O Si O Si O O O O Si O Si O O Si O O O O O O Si O O O O Si O O O Si Si Si O O Si O O Si O Si O O Si Si O O Si O Si Si O Si Si O O O O O O O O O O O Si O O Si Si Hf O O Hf O Hf Hf O O O O O O Hf O Hf O O O O O Hf Hf O Hf Hf O O Hf Hf O O Hf Hf Hf O O Hf O Hf O O O O O O Hf Hf O O O Hf O Hf O O O O O O O O O O O O Hf O O O Hf Hf Zr O Pr O O O O Zr Pr O Zr O Pr Zr O O O O O Pr O O", "tags": "1110001100010010101011111100111101111010010011000101000010111001101101012222221122122222112122221221112112112121112222121212112111211111211211211111111111111111111111", "positions_angstrom": [[8.996, 4.302, 10.291], [2.816, 4.57, 9.792], [2.438, 3.428, 10.834], [10.055, 2.446, 8.856], [4.059, 4.326, 5.906], [10.076, 6.903, 7.697], [2.649, 3.14, 13.635], [4.258, 4.594, 16.202], [9.13, 8.247, 5.819], [6.52, 6.773, 7.66], [8.006, 0.011, 5.751], [5.764, 6.249, 10.722], [5.602, 4.932, 5.84], [1.937, 6.441, 5.598], [3.553, 6.92, 9.083], [5.473, 0.71, 6.488], [4.967, 7.451, 13.255], [7.048, 4.171, 7.892], [2.934, 9.999, 18.217], [9.766, 10.467, 7.604], [8.714, 0.379, 9.958], [5.836, 7.722, 9.993], [2.111, 4.501, 14.293], [3.867, 1.351, 9.23], [5.318, 5.038, 9.58], [0.738, 7.885, 9.635], [3.003, 5.303, 5.06], [2.064, 6.485, 7.223], [9.126, 0.401, 11.594], [7.142, 5.742, 11.324], [4.211, 10.364, 9.702], [6.543, 7.543, 13.547], [3.913, 1.186, 6.332], [9.63, 7.997, 10.334], [6.236, 3.5, 9.238], [7.601, 0.73, 12.229], [3.266, 3.622, 12.188], [9.46, 9.825, 6.114], [9.644, 6.663, 11.233], [7.665, 1.368, 7.945], [1.809, 9.397, 5.855], [8.314, 7.898, 9.362], [6.841, 5.403, 6.837], [6.835, 9.361, 7.864], [6.594, 3.014, 13.4], [10.041, 3.07, 10.379], [6.793, 7.977, 8.719], [0.389, 10.054, 5.33], [3.007, 0.001, 5.622], [6.548, 2.024, 12.13], [3.948, 2.685, 5.613], [3.691, 5.369, 8.779], [1.074, 7.456, 8.058], [0.328, 6.162, 5.293], [9.141, 1.09, 8.62], [9.542, 6.713, 6.171], [9.788, 1.921, 11.44], [3.537, 4.511, 7.386], [5.049, 2.474, 8.886], [6.771, 2.921, 10.664], [0.877, 3.756, 10.932], [3.166, 1.264, 7.778], [1.465, 8.93, 7.418], [9.886, 0.219, 13.13], [4.655, 6.507, 11.843], [2.218, 7.992, 5.093], [1.358, 2.21, 13.248], [8.74, 5.36, 11.484], [8.254, 5.712, 6.057], [9.607, 9.234, 11.342], [6.946, 0.243, 6.994], [0.89, 0.652, 13.586], [9.594, 8.122, 23.211], [2.591, 1.625, 21.642], [7.84, 4.029, 23.638], [7.843, 0.215, 22.122], [9.589, 1.627, 21.639], [4.342, 0.215, 22.126], [4.452, 4.654, 18.235], [1.453, 1.998, 17.531], [2.591, 6.872, 21.626], [0.843, 9.267, 23.643], [7.944, 8.221, 19.092], [7.846, 9.271, 23.643], [9.593, 4.345, 21.823], [6.093, 8.124, 23.215], [6.091, 9.599, 21.833], [0.844, 5.46, 22.106], [5.778, 3.071, 18.197], [6.27, 5.751, 17.954], [4.339, 9.27, 23.648], [9.183, 5.983, 17.822], [9.598, 6.873, 21.623], [2.593, 2.878, 23.224], [6.092, 2.881, 23.219], [7.84, 1.585, 23.595], [2.394, 1.354, 19.376], [9.591, 2.879, 23.221], [9.594, 9.599, 21.827], [4.759, 8.215, 18.805], [4.756, 9.39, 17.031], [7.877, 4.364, 18.174], [4.344, 1.583, 23.599], [2.77, 5.951, 18.001], [6.194, 6.987, 19.521], [0.843, 0.214, 22.121], [9.644, 1.815, 19.582], [9.025, 6.147, 15.155], [0.842, 6.824, 23.581], [9.591, 6.941, 19.543], [0.843, 4.023, 23.639], [1.18, 4.191, 18.482], [7.822, 0.733, 15.866], [4.331, 0.856, 20.01], [6.093, 4.346, 21.818], [7.845, 6.83, 23.577], [6.088, 1.626, 21.638], [2.594, 4.343, 21.825], [2.617, 8.041, 18.554], [7.843, 5.464, 22.104], [0.59, 5.569, 19.879], [4.344, 4.027, 23.639], [7.911, 5.698, 19.987], [2.592, 8.121, 23.213], [0.779, 0.328, 20.017], [7.888, 9.835, 17.808], [0.838, 1.58, 23.596], [4.659, 5.66, 19.986], [1.068, 6.913, 14.981], [3.068, 3.356, 18.866], [6.094, 6.876, 21.625], [9.172, 8.84, 16.351], [0.577, 7.845, 18.316], [5.992, 0.396, 17.848], [2.101, -0.188, 12.821], [3.241, 8.0, 16.619], [4.346, 6.83, 23.577], [7.852, 2.911, 19.631], [6.165, 1.594, 19.565], [2.592, 9.598, 21.83], [9.016, 4.804, 12.94], [7.398, 3.9, 16.246], [4.343, 5.462, 22.104], [10.218, 7.161, 16.462], [-0.135, 1.662, 16.451], [9.48, 0.582, 17.944], [5.93, 2.152, 15.947], [7.771, 0.346, 19.871], [5.122, 1.23, 12.112], [6.556, 8.719, 16.563], [4.212, 6.668, 14.391], [2.822, 6.018, 15.826], [7.86, 9.425, 14.563], [3.715, 2.196, 14.394], [0.026, 4.83, 14.57], [9.729, 3.293, 17.974], [7.032, 5.203, 14.465], [3.992, 0.332, 13.476], [4.359, 8.863, 12.703], [4.892, -0.12, 15.16], [0.893, 0.454, 15.171], [9.965, 3.105, 15.111], [2.749, 1.97, 10.224], [3.226, 8.634, 10.66], [0.832, 2.84, 19.938], [0.877, 5.068, 16.557]]}, "notes_on_the_results": {"known_limit": "Where our DFT code holds a lanthanide's 4f shell in the core, it uses pslibrary's PAW files with an added f projector. That projector was set by agreement with VASP, so a repeat in VASP isn't wholly independent. "}, "run_times": ["melt and quench of 2 cells with the learned potential PET-MAD, 64 runs (166 atoms): 2,256 to 5,454 s each on 4 vCPUs (AMD EPYC, Intel Xeon).", "r²SCAN relaxation in our DFT code, 128 runs (166 atoms): 138 to 1,035 s each on 16 vCPUs (AMD EPYC, Intel Xeon).", "HSE06 single point in our DFT code, 4 runs (166 atoms): 427 to 1,024 s each on 16 vCPUs (AMD EPYC, Intel Xeon)."]}